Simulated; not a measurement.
{"formula": "MnGa2S4", "space_group": "I-4", "property": "magnetic ground state among collinear orders", "method": {"name": "r²SCAN", "program": "dft", "known_error": "On insulators without a U in our tests, it told rightly whether a magnet has a net moment or is an antiferromagnet in 124 of 135, missed measured ordered moments by 0.4 μB on average, and gave an order to 9 of 22 that really have none."}, "notes": ["The moments are spins alone, and a site's is that within a sphere whose radius is about 0.4 of its atom's shortest bond."], "caution": "Some of these results are doubtful; see the notes after them.", "structure": {"cell": {"a": 5.458, "c": 10.278}, "sites": [["Mn", "2a", 0, 0, 0], ["Ga", "2b", 0, 0, 0.5], ["Ga", "2c", 0, 0.5, 0.25], ["S", "8g", 0.2393, 0.24, 0.369]], "relaxed_in": "r²SCAN", "starting_structure": "a calculated one from the Materials Project"}, "values": {"magnetic_order": "antiferromagnetic", "kind_of_order_is_decided_in_this_method": true, "net_moment_μB_per_formula_unit": 0.0, "site_moments_μB": {"Mn": [4.2, -4.2]}, "list_of_orders": [{"order": "the ground state's order (spins opposed in half of the Mn–Mn pairs at 5.46 Å and half at 6.43 Å)", "energy_meV_per_magnetic_atom": -7.4}, {"order": "spins opposed in all of the Mn–Mn pairs at 5.46 Å and half at 6.43 Å", "energy_meV_per_magnetic_atom": -3.4}, {"order": "spins opposed in none of the Mn–Mn pairs at 5.46 Å and all at 6.43 Å", "energy_meV_per_magnetic_atom": -3.0}, {"order": "parallel spins", "energy_meV_per_magnetic_atom": 0}]}, "ground_state": {"method": "r²SCAN", "program": "dft", "energy_above_hull_meV_per_atom": 0}, "notes_on_the_results": {"notes": ["By their coarse meshes of k-points, the list's energies can be several meV off.", "Spins are opposed in half of the Mn–Mn pairs at 5.46 Å and in half at 6.43 Å. The spins form alternating (101) layers, 4.8 Å apart.", "This is the lowest state found from four collinear starts. The list's distances and energies, per Mn, are from rougher runs with fewer k-points, on the structure relaxed from parallel spins. With the full k-points, and relaxed only where that promised a gain, this state lies 7.2 meV per Mn below parallel spins.", "Without a U, the gap in r²SCAN of a compound with moments on an open d shell can be several times too narrow."]}}